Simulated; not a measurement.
{"formula": "FePdBr6", "space_group": "C2/m", "property": "one free layer's structure and bands, and the energy to peel it off the crystal", "method": {"name": "r²SCAN+U+rVV10 (U = 2.5 eV on Fe), with HSE06 for the gap that is marked so", "program": "dft", "known_error": "Layers with moments or a Hubbard U are all but untested against measurement, and in our tests of r²SCAN+rVV10 on others its exfoliation energies lay within the wide scatter of measurements for three crystals and 35% under the one measurement for a fourth, the gaps of 11 monolayers were on average a fifth narrower than tunnelling spectra give on a substrate (which itself narrows them), and the ionisation energies of three dichalcogenides were within 0.15 eV of the usual values on a substrate, so that with the narrow gaps their affinities came out 0.4 to 0.6 eV too large, while wide-gap BN's ionisation energy was 1.5 eV too small. Those tests were all without HSE06."}, "notes": ["Here k is in the reciprocal vectors of the layer's cell.", "The layer's gap and levels depend on the Hubbard U, and on the program: in our tests on three such layers, two programs' gaps differed by 0.03 to 0.5 eV.", "The layer's values leave out spin–orbit coupling.", "The free layer keeps the order of spins that it has within the crystal, though the crystal as a whole is antiferromagnetic, and no other was tried.", "The shortest contact between the crystal's layers is Br–Br.", "The layer was relaxed with about 14 Å of vacuum between its images, keeping its symmetry, and wasn't tested for distortions or unstable vibrations. Its cell is converged to about 0.3% by its stress, with any steps made between relaxations in fixed cells.", "The space group and the ground state are the bulk crystal's, as are the sizes of the errors in the later notes, though their warnings about the method hold for the layer too.", "The remaining notes are on the crystal's structure and ground state.", "r²SCAN+U+rVV10 can choose the wrong magnetic order, or give one to a crystal that really has none."], "caution": "Some of these results are doubtful; see the notes after them.", "structure": {"free_layer": {"layer_group_in_its_standard_setting": "cmmm", "cell": {"a": 6.336, "b": 6.332, "gamma": 109.48}, "columns": ["element", "x", "y", "height_Å", "moment_within_its_sphere_μB"], "atoms": [["Fe", 0.5, 0.5, 0.0, 3.88], ["Pd", 0.0, 0.0, 0.0, -0.36], ["Br", 0.2412, 0.2413, -1.739, 0.06], ["Br", 0.7588, 0.7587, -1.739, 0.06], ["Br", 0.259, 0.7411, 0.0, 0.02], ["Br", 0.741, 0.2589, 0.0, 0.02], ["Br", 0.2412, 0.2413, 1.739, 0.06], ["Br", 0.7588, 0.7587, 1.739, 0.06]], "relaxed_in": "r²SCAN+U+rVV10 (U = 2.5 eV on Fe)"}, "bulk_crystal": {"cell": {"a": 6.345, "b": 10.977, "c": 6.362, "beta": 109.68}, "sites": [["Fe", "2a", 0, 0, 0], ["Pd", "2d", 0, 0.5, 0.5], ["Br", "4i", 0.2406, 0, 0.7564], ["Br", "8j", 0.2408, 0.3418, 0.7445]], "relaxed_in": "r²SCAN+U+rVV10 (U = 2.5 eV on Fe)", "starting_structure": "a calculated one from the Alexandria database"}}, "values": {"exfoliation_energy_meV_per_Å2": 18.4, "exfoliation_energy_meV_per_atom": 88, "layer_band_gap_eV": 0.33, "layer_gap_is_direct": null, "layer_least_direct_gap_within_one_spin_eV": 0.39, "layer_least_direct_gap_at": "a point near k = (0.25, −0.25)", "layer_band_gap_hse06_eV": 1.01, "layer_ionisation_energy_eV": 6.31, "layer_electron_affinity_eV": 5.98, "layer_magnetic_order": "ferrimagnetic", "layer_net_moment_μB_per_formula_unit": 4.0, "layer_thickness_between_outermost_nuclei_Å": 3.48, "layer_strain_when_freed_percent": {"least": -0.5, "greatest": 0.0}, "layer_spacing_in_the_crystal_Å": 5.49, "shortest_contact_between_layers_Å": 3.74}, "ground_state": {"method": "r²SCAN+U+rVV10", "program": "dft", "energy_above_hull_meV_per_atom": 62, "magnetic_order": "antiferromagnetic"}, "notes_on_the_results": {"notes": ["The layer's gap comes out indirect, with its valence top at k = (0.5, −0.5) and its conduction bottom at a point near k = (0.23, −0.23), but by under 0.1 eV, too little for the method to settle.", "In HSE06, by the DFT code, at the same positions and without spin–orbit coupling, the layer's gap is 1.01 eV. The crystal's gap in HSE06 is 1.05 eV.", "Its electrons with a Hubbard U keep the orbitals that they fill in the crystal.", "The remaining notes are on the crystal's structure and ground state.", "The crystal has moments on Pd, which has no U, and in our tests on such compounds the gap in r²SCAN+U+rVV10 was typically a third of HSE06's."]}, "run_times": {"this_property": ["r²SCAN+U+rVV10 single point, 3 runs (16 atoms, 100 k-points, spin-polarised): 8 to 80 s each on 16 vCPUs, summing to 1.9 min.", "r²SCAN+U+rVV10 single point, 2 runs (8 atoms, 25 k-points, spin-polarised, cell with vacuum): 39 to 48 s each on 4 vCPUs (Intel Xeon).", "r²SCAN+U+rVV10 relaxation in a fixed cell, 5 runs (8 atoms, 25 k-points, spin-polarised, cell with vacuum): from 11 s to 27 s (both of those: 4 steps) on 16 vCPUs, summing to 1.8 min.", "r²SCAN+U+rVV10 single point with band energies, 3 runs (8 atoms, 25 k-points, spin-polarised, cell with vacuum): from 17 s (bands at 35 k-points) to 2.2 min (bands at 99 k-points) on 16 vCPUs, summing to 3.8 min.", "HSE06 single point with band energies (8 atoms, 12 k-points, bands at 9 k-points, spin-polarised, cell with vacuum): 80 s on 32 vCPUs (Intel Xeon).", "HSE06 single point with band energies (16 atoms, 18 k-points, bands at 7 k-points, spin-polarised): 19 s on 16 vCPUs (AMD EPYC).", "Together these used 2.9 vCPU-hours."]}}